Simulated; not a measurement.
{"formula": "YMnAl", "space_group": "Imma", "property": "electric field gradients and quadrupole couplings", "method": {"name": "r²SCAN", "program": "dft", "known_error": "In our tests on 74 crystals, none a known magnet or with a U, 83 quadrupole couplings lay typically 10% from the measured ones, but small ones can be far off, and in four salts with nearly degenerate d orbitals Fe's Mössbauer splittings were mostly 1.6 to 3 times too large."}, "notes": ["The gradients are for atoms at rest. Vzz is the tensor's principal value of largest size. A coupling is the size of eQVzz/h, for the isotope's tabulated quadrupole moment Q (Stone, IAEA, INDC(NDS)-0833, 2021).", "The gradients are those of the magnetic state, whose order, uneven filling of the orbitals or slight distortion can give a site a gradient or an asymmetry that the structure's symmetry forbids. Where it makes a site's atoms differ, the largest is given. An NQR line leaves out the hyperfine field of that order, which would split it.", "The remaining notes are on the crystal's structure and ground state.", "r²SCAN can give a metal moments that are too large, or that the real one lacks, and can choose the wrong order.", "r²SCAN's large moments on Mn made several metals' volumes over 5% too large in our tests."], "caution": "Some of these results are doubtful; see the notes after them.", "structure": {"cell": {"a": 5.469, "b": 5.651, "c": 7.823}, "sites": [["Y", "4e", 0, 0.25, 0.6238], ["Mn", "4c", 0.25, 0.25, 0.25], ["Al", "4a", 0, 0, 0]], "relaxed_in": "r²SCAN", "starting_structure": "a calculated one from the Materials Project"}, "values": {"sites": {"Y": {"Vzz_1e21_V_per_m2": -2.8, "asymmetry": 0.68}, "Mn": {"Vzz_1e21_V_per_m2": 1.15, "asymmetry": 0.59, "isotope": "55Mn", "quadrupole_coupling_size_MHz": 9.17, "highest_NQR_line_MHz": 2.6}, "Al": {"Vzz_1e21_V_per_m2": 1.31, "asymmetry": 0.22, "Vzz_axis": "towards a neighbouring Al", "isotope": "27Al", "quadrupole_coupling_size_MHz": 4.64, "highest_NQR_line_MHz": 1.38}}}, "ground_state": {"method": "r²SCAN", "program": "dft", "energy_above_hull_meV_per_atom": 0, "magnetic_order": "antiferromagnetic"}, "notes_on_the_results": {"notes": ["By Löwdin's projections, Al's p orbital along the axis of Vzz holds 0.78 electrons, and the two across it 0.98 each on average. These counts move charge from anions to cations, so they compare only between sites with like neighbours, and to about 0.03 electron. In our tests such counts followed large changes of a gradient, but not always those of about 10%.", "At Y and Mn, a coarser mesh of k-points may change the gradient by up to a quarter, or by 0.04 × 10²¹ V/m² where it is small."]}, "run_times": {"this_property": ["r²SCAN single point with electric field gradients, 2 runs (6 atoms, spin-polarised): 32 s (1,536 k-points) and 76 s (15×15×15 k-mesh) on 16 vCPUs (AMD EPYC).", "r²SCAN single point (6 atoms, 9×9×9 k-mesh, spin-polarised): 27 s on 16 vCPUs (AMD EPYC).", "Together these used 36 vCPU-minutes."]}}